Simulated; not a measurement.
{"formula": "Nb0.5V0.5As2", "space_group": "C2/m", "property": "random alloy", "of": {"alloy": "Nb1-xVxAs2", "x": 0.5}, "method": {"name": "r²SCAN on a special quasirandom cell of 60 atoms, at 0 K and without the entropy of mixing", "program": "The DFT code, and icet 4.0 for the arrangement", "known_error": "We have no test on such alloys, and in our tests on eight alloys of two metals, the mixing energy missed the measured or fitted one by 17 meV per atom on average, and by 48 in Cu–Au."}, "notes": ["Neither end member was found to have moments, and the cell was calculated without spin.", "The formation energy is relative to bcc Nb, bcc V and black As (not its usual form)."], "structure": {"cell": {"a": 9.218, "b": 3.353, "c": 7.669, "beta": 119.67}, "sites": [[{"Nb": 0.5, "V": 0.5}, "4i", 0.1562, 0, 0.1958], ["As", "4i", 0.1439, 0, 0.5312], ["As", "4i", 0.4044, 0, 0.1045]], "relaxed_in": "r²SCAN", "starting_structure": "one between the relaxed NbAs2 and VAs2, both begun in the structure of NbAs2, which is a measured one from the Crystallography Open Database"}, "values": {"mixing_energy_meV_per_atom": 19.0, "interaction_parameter_eV_per_shared_site": 0.228, "formation_energy_eV_per_atom": -0.501, "density_g_per_cm3": 7.15, "volume_Å3_per_atom": 17.16, "volume_above_vegards_law_percent": 0.4}, "ground_state": {"method": "r²SCAN", "program": "dft", "energy_above_hull_meV_per_atom": 23}, "notes_on_the_results": {"notes": ["Among measured and predicted phases the hull is of NbAs2 (C2/m), VAs (Cmcm) and As, and lies 4 meV per atom below the end members in this structure, from which the mixing energy is taken.", "The mixing energy takes the end members on the cell's own k-points, and would be 19.0 meV per atom with them on their usual meshes. In our tests on small cells of metals, the k-points left errors of up to 4 meV per atom in the mixing energy.", "The structure is the supercell's average, in NbAs2's symmetry, and the atoms lie up to 0.12 Å from its sites. A learned potential took the relaxation's first steps, and DFT finished it."]}, "run_times": {"this_property": ["r²SCAN single point, 5 runs (6 atoms): from 8 s (100 k-points, spin-polarised) to 16 s (810 k-points) on 4 vCPUs (AMD EPYC), summing to 52 s.", "r²SCAN relaxation (6 atoms, 180 k-points, 6 steps): 11 s on 4 vCPUs (AMD EPYC).", "r²SCAN relaxation (6 atoms, 384 k-points, 6 steps): 8 s on 16 vCPUs (AMD EPYC).", "r²SCAN single point with band energies, 2 runs (6 atoms, 432 k-points): 8 s (bands at 516 k-points) and 67 s (bands at 1,894 k-points) on 16 vCPUs (AMD EPYC).", "r²SCAN single point with band energies, 2 runs (6 atoms, 432 k-points): 12 s (bands at 30 k-points) and 13 s (bands at 37 k-points) on 4 vCPUs (AMD EPYC).", "The learned potential PET-OMat, first guess at the structure, which DFT may not use (6 atoms): 5 s on 4 vCPUs (AMD EPYC).", "r²SCAN single point, 5 runs (6 atoms): from 6 s (384 k-points, light settings) to 13 s (960 k-points) on 4 vCPUs (AMD EPYC), summing to 44 s.", "r²SCAN single point, 3 runs: from 14 s (6 atoms, 1,000 k-points) to 4.0 min (60 atoms, 100 k-points) on 16 vCPUs, summing to 4.5 min.", "r²SCAN relaxation, 2 runs: 9 s (6 atoms, 400 k-points, 6 steps) and 2.0 min (60 atoms, 48 k-points, 5 steps) on 16 vCPUs.", "r²SCAN single point with band energies, 2 runs (6 atoms, 480 k-points): 10 s (bands at 619 k-points) and 31 s (bands at 2,122 k-points) on 16 vCPUs (Intel Xeon).", "r²SCAN single point with band energies, 2 runs (6 atoms, 480 k-points): 6 s (bands at 9 k-points) and 7 s (bands at 24 k-points) on 4 vCPUs (AMD EPYC).", "The learned potential PET-MAD, relaxations of the shaken end members, with the choice of their supercell, 2 runs: 18 s (60 atoms) and 33 s (120 atoms) on 4 vCPUs (AMD EPYC).", "HSE06 single point with band energies, 2 runs (6 atoms, bands at 6 k-points): 23 s (180 k-points) and 24 s (144 k-points) on 16 vCPUs (Intel Xeon).", "icet and the learned potential PET-MAD, search for a special quasirandom structure, and its relaxation to start DFT from (60 atoms): 21 s on 4 vCPUs (AMD EPYC).", "Together these used 2.8 vCPU-hours.", "Its runs, timed or not, include those on its pure end members."]}}